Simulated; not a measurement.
{"material": "amorphous LaPO₄ on 4H-SiC", "family": "amorphous insulators on GaN and silicon carbide", "design": {"channel": "4H-SiC", "host": "La", "guest": "P", "share": 0.5, "nitrogen": 0}, "what": "one cell of amorphous LaPO₄", "formula": "La17O68P17", "method": "Quenched from the melt with the learned potential PET-MAD, which also gave the vibrations, and relaxed with its cell in r²SCAN (our DFT code). The gap with vibrations is from one snapshot, so its difference from the gap at rest is noisy. A gap is at Γ. It passes over one filled level for every 20 anions, and up to as many empty ones that are spread over fewer than ten atoms. The optical permittivity is from r²SCAN in VASP.", "check_against_measurements": {"summary": "Barriers for holes were compared with 18 photoemission values from three groups, mostly of simple oxides on GaN. A change of insulator within one group's values was 0.63 eV off, against 1.03 eV for predicting no change, but among the metal oxides alone it was hardly better than predicting no change. Barriers for electrons failed the same check (1.6 eV off, no better than no change), and oxynitrides, the interface's own dipole and the other properties are unchecked.", "properties": {"barrier for holes": {"bar": "missed, with an error in a change of 0.63 eV, where 0.5 was allowed and predicting no change gives 1.03", "least_change_taken_as_resolved": "0.65 eV"}}, "failed": {"barrier for electrons": "an error in a change of 1.63 eV, against a bar of 0.50 and 1.60 for predicting no change"}}, "known_limit": "Against 12 measured cases on GaN and SiC, ten of this method's conduction edges were within about 0.8 eV, as often high as low. MgO's was about 3 eV too low, and that of an oxide of Al and Ti 1.5 eV too high. So a change in the barrier for electrons between insulators was no better than predicting none.", "caveats": ["By our own rule, a cell is partly crystallised if its cations' strongest Bragg peak is over half a perfect crystal's. Glassy ones have 0.15 to 0.4 of it, and some lie between.", "The hybrid's gaps of these glasses can miss those of real films by about 2 eV either way. Silica's is 9.9 eV against a measured 8.9 (Afanas'ev and Stesmans, 2000), and MgO's barriers on GaN are 2.3 eV for holes and 0.1 for electrons, against a measured 1.2 and 2.8 (Supardan and colleagues, 2019)."], "quench_ps": 14.1, "partly_crystallised": false, "density_g_cm3": 4.381, "optical_permittivity_zz": 3.085, "gap_ev": {"r2scan": 5.113, "hse06": 6.537, "dielectric_dependent_pbe0": 8.042, "dielectric_dependent_pbe0_with_vibrations": 7.618}, "cations": {"La": {"anions_around": 7.647, "median_bond_angstrom": 2.537}, "P": {"anions_around": 4.0, "median_bond_angstrom": 1.537}}, "largest_force_left_ev_angstrom": 0.203, "structure_from_learned_potential": {"lattice_angstrom": [[11.515, 0.0, 0.0], [0.0, 11.515, 0.0], [0.0, 0.0, 11.515]], "sites_fractional": [["O", 0.3798, 0.4879, 0.932], ["La", 0.8302, 0.9307, 0.178], ["La", 0.2077, 0.4568, 0.5045], ["La", 0.8012, 0.9644, 0.6981], ["O", 0.5979, 0.6049, 0.2761], ["O", 0.2323, 0.8052, 0.7532], ["O", 0.2214, 0.4438, 0.7291], ["La", 0.6224, 0.369, 0.2494], ["La", 0.7451, 0.6955, 0.4129], ["P", 0.6502, 0.0687, 0.9591], ["O", 0.8158, 0.3358, 0.9208], ["O", 0.3413, 0.6158, 0.1112], ["La", 0.4341, 0.2955, 0.0058], ["P", 0.9421, 0.4711, 0.5195], ["O", 0.6451, 0.4017, 0.0473], ["O", 0.7714, 0.0885, 0.0087], ["O", 0.8284, 0.315, 0.2714], ["O", 0.5763, 0.6867, 0.0714], ["P", 0.5906, 0.7944, 0.6144], ["O", 0.5931, 0.4721, 0.6208], ["P", 0.5792, 0.7148, 0.1997], ["La", 0.0753, 0.7612, 0.6356], ["O", 0.4024, 0.3987, 0.5648], ["O", 0.2704, 0.9702, 0.1494], ["O", 0.9856, 0.9354, 0.6251], ["O", 0.747, 0.0904, 0.5335], ["O", 0.0234, 0.4248, 0.4252], ["O", 0.2353, 0.301, 0.0448], ["O", 0.1268, 0.0836, 0.0397], ["La", 0.5714, 0.802, 0.9073], ["O", 0.0326, 0.3826, 0.0534], ["O", 0.92, 0.7271, 0.317], ["P", 0.3104, 0.0687, 0.4499], ["O", 0.9882, 0.7348, 0.8505], ["O", 0.5844, 0.1787, 0.9222], ["O", 0.2237, 0.9172, 0.94], ["O", 0.3494, 0.9465, 0.408], ["La", 0.9582, 0.1817, 0.9368], ["O", 0.2457, 0.0251, 0.747], ["O", 0.4095, 0.9146, 0.8274], ["O", 0.7552, 0.1194, 0.3124], ["O", 0.5386, 0.7483, 0.5001], ["P", 0.8734, 0.1955, 0.2936], ["O", 0.2883, 0.6335, 0.5698], ["O", 0.78, 0.8033, 0.8571], ["O", 0.5887, 0.0181, 0.3908], ["La", 0.4677, 0.0319, 0.2229], ["O", 0.6875, 0.7926, 0.225], ["O", 0.5715, 0.9224, 0.6391], ["La", 0.3466, 0.7472, 0.4098], ["O", 0.0997, 0.7046, 0.1984], ["O", 0.4047, 0.4211, 0.186], ["P", 0.5321, 0.367, 0.5635], ["O", 0.724, 0.7761, 0.6038], ["O", 0.4728, 0.785, 0.2405], ["O", 0.3835, 0.112, 0.5481], ["O", 0.3075, 0.5597, 0.323], ["O", 0.1961, 0.2701, 0.6111], ["O", 0.0152, 0.5664, 0.5839], ["La", 0.4102, 0.5573, 0.716], ["O", 0.7872, 0.9241, 0.3953], ["O", 0.1196, 0.7694, 0.4081], ["O", 0.1089, 0.2589, 0.8028], ["O", 0.1214, 0.2848, 0.2317], ["O", 0.9038, 0.7963, 0.0386], ["P", 0.3159, 0.5148, 0.2004], ["P", 0.1416, 0.3499, 0.1203], ["P", 0.244, 0.022, 0.029], ["P", 0.0442, 0.7731, 0.297], ["O", 0.1885, 0.4773, 0.165], ["O", 0.5752, 0.3417, 0.4419], ["La", 0.0105, 0.6046, 0.0377], ["P", 0.2771, 0.9143, 0.8103], ["O", 0.9353, 0.9498, 0.8833], ["La", 0.4556, 0.0982, 0.7305], ["O", 0.5898, 0.9848, 0.0472], ["La", 0.7521, 0.3321, 0.7189], ["O", 0.3326, 0.2667, 0.7912], ["O", 0.1782, 0.061, 0.4747], ["La", 0.1242, 0.0859, 0.2668], ["O", 0.3487, 0.0925, 0.9915], ["O", 0.5428, 0.7199, 0.7155], ["P", 0.3226, 0.601, 0.9713], ["O", 0.6486, 0.9999, 0.8429], ["O", 0.5627, 0.2631, 0.6455], ["O", 0.5241, 0.2138, 0.173], ["O", 0.9161, 0.3691, 0.6048], ["O", 0.8194, 0.5331, 0.0173], ["O", 0.6816, 0.4822, 0.8484], ["P", 0.9035, 0.8227, 0.9056], ["O", 0.9546, 0.1701, 0.395], ["O", 0.3878, 0.6969, 0.9104], ["O", 0.9258, 0.1327, 0.1861], ["P", 0.7398, 0.4427, 0.962], ["P", 0.2163, 0.3099, 0.7403], ["La", 0.0302, 0.1453, 0.6056], ["O", 0.1938, 0.6042, 0.9508], ["O", 0.876, 0.1588, 0.7488], ["O", 0.8278, 0.522, 0.4755], ["O", 0.322, 0.1439, 0.3386], ["O", 0.0239, 0.9022, 0.2582], ["P", 0.715, 0.0336, 0.4196]]}, "structure_after_r2scan": {"lattice_angstrom": [[11.16, 0.044, -0.497], [0.044, 11.756, 0.627], [-0.497, 0.627, 11.543]], "sites_fractional": [["O", 0.3582, 0.4941, 0.9363], ["La", 0.8158, 0.9369, 0.1061], ["La", 0.2507, 0.4354, 0.4827], ["La", 0.763, 0.044, 0.7178], ["O", 0.6124, 0.622, 0.2605], ["O", 0.1643, 0.8426, 0.7468], ["O", 0.2208, 0.4775, 0.6947], ["La", 0.6417, 0.3823, 0.2636], ["La", 0.769, 0.6796, 0.4184], ["P", 0.6219, 0.0987, 0.9376], ["O", 0.8193, 0.3488, 0.9263], ["O", 0.3432, 0.6346, 0.0865], ["La", 0.42, 0.3059, 0.0296], ["P", 0.9187, 0.4513, 0.471], ["O", 0.6435, 0.3969, 0.0501], ["O", 0.7587, 0.1077, 0.937], ["O", 0.8123, 0.2656, 0.2512], ["O", 0.5827, 0.749, 0.0615], ["P", 0.6439, 0.7651, 0.6277], ["O", 0.6171, 0.4553, 0.597], ["P", 0.5943, 0.7428, 0.1938], ["La", 0.9866, 0.8015, 0.6309], ["O", 0.4319, 0.3423, 0.6194], ["O", 0.2946, 0.9661, 0.1422], ["O", 0.941, 0.9742, 0.6575], ["O", 0.7831, 0.0924, 0.5019], ["O", 0.0466, 0.4697, 0.4408], ["O", 0.2348, 0.2657, 0.1241], ["O", 0.1266, 0.0764, 0.0382], ["La", 0.5385, 0.8256, 0.864], ["O", 0.0344, 0.3668, 0.1221], ["O", 0.9866, 0.73, 0.4181], ["P", 0.3068, 0.0016, 0.4959], ["O", 0.9464, 0.7522, 0.8334], ["O", 0.5533, 0.2116, 0.9174], ["O", 0.2183, 0.9219, 0.9398], ["O", 0.3417, 0.8805, 0.5458], ["La", 0.9702, 0.2027, 0.9394], ["O", 0.1801, 0.0597, 0.7551], ["O", 0.3631, 0.9413, 0.79], ["O", 0.7833, 0.0523, 0.2908], ["O", 0.5892, 0.7434, 0.5046], ["P", 0.8782, 0.1547, 0.2643], ["O", 0.3631, 0.5871, 0.5424], ["O", 0.7536, 0.8562, 0.8744], ["O", 0.6151, 0.9846, 0.4026], ["La", 0.4957, 0.0339, 0.2313], ["O", 0.7115, 0.8079, 0.2329], ["O", 0.6321, 0.8883, 0.6551], ["La", 0.3822, 0.7457, 0.4154], ["O", 0.0467, 0.6718, 0.2271], ["O", 0.4329, 0.4461, 0.1836], ["P", 0.5587, 0.3405, 0.5705], ["O", 0.7748, 0.7226, 0.632], ["O", 0.4897, 0.8054, 0.2401], ["O", 0.3677, 0.095, 0.5594], ["O", 0.3246, 0.5766, 0.3025], ["O", 0.175, 0.2848, 0.6424], ["O", 0.8868, 0.5307, 0.5648], ["La", 0.4461, 0.529, 0.7259], ["O", 0.8201, 0.8895, 0.4525], ["O", 0.1766, 0.8094, 0.3392], ["O", 0.0736, 0.3542, 0.8141], ["O", 0.181, 0.3276, 0.3127], ["O", 0.8991, 0.7709, 0.0351], ["P", 0.336, 0.5341, 0.1869], ["P", 0.1606, 0.3483, 0.1817], ["P", 0.2471, 0.0214, 0.0214], ["P", 0.049, 0.7665, 0.3068], ["O", 0.2116, 0.4789, 0.1457], ["O", 0.5454, 0.3312, 0.4405], ["La", 0.0009, 0.5885, 0.0517], ["P", 0.2269, 0.9385, 0.7991], ["O", 0.9397, 0.9522, 0.9176], ["La", 0.3882, 0.1518, 0.7443], ["O", 0.6009, 0.0197, 0.0493], ["La", 0.8044, 0.3836, 0.7063], ["O", 0.2971, 0.3068, 0.8289], ["O", 0.1673, 0.021, 0.4849], ["La", 0.1356, 0.0258, 0.2664], ["O", 0.3398, 0.1013, 0.9706], ["O", 0.5716, 0.695, 0.7193], ["P", 0.3051, 0.6109, 0.9498], ["O", 0.5762, 0.0362, 0.8301], ["O", 0.6348, 0.2449, 0.6457], ["O", 0.5276, 0.2208, 0.1951], ["O", 0.8991, 0.3289, 0.5272], ["O", 0.8036, 0.538, 0.9985], ["O", 0.6519, 0.4714, 0.8391], ["P", 0.8901, 0.8319, 0.908], ["O", 0.9823, 0.1381, 0.3585], ["O", 0.3719, 0.6959, 0.8724], ["O", 0.925, 0.118, 0.1514], ["P", 0.7268, 0.4402, 0.9569], ["P", 0.1868, 0.3585, 0.7488], ["La", 0.0194, 0.1437, 0.5816], ["O", 0.1705, 0.619, 0.9374], ["O", 0.8959, 0.1965, 0.7453], ["O", 0.8237, 0.4855, 0.3665], ["O", 0.3369, 0.0156, 0.3646], ["O", 0.9857, 0.8786, 0.2425], ["P", 0.7488, 0.9999, 0.4245]]}, "run_times": ["r²SCAN and HSE06 on the channel's crystal in our DFT code (8 atoms): 8 s on 16 vCPUs (Intel Xeon).", "melt, quench and vibrations of the glass with PET-MAD, 6 runs (102 atoms): 2,076 to 2,611 s each on 4 vCPUs (AMD EPYC).", "r²SCAN relaxation of the glass in our DFT code, 6 runs (102 atoms): 250 to 768 s each on 16 vCPUs (AMD EPYC, Intel Xeon).", "levels of the glass in our DFT code, once with HSE06 and twice with dielectric-dependent PBE0, 6 runs (102 atoms): 249 to 305 s each on 16 vCPUs (AMD EPYC).", "melt and quench of the insulator on the channel with PET-MAD, 10 runs (276 atoms): 1,355 to 2,078 s each on 16 vCPUs (AMD EPYC).", "r²SCAN relaxation of the stack in our DFT code, 10 runs (372 atoms): 256 to 1,063 s each on 16 vCPUs (AMD EPYC, Intel Xeon)."]}